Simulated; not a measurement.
{"formula": "Y4IrTe2Se", "space_group": "P2/m", "property": "electric field gradients and quadrupole couplings", "method": {"name": "r²SCAN+rVV10", "program": "dft", "known_error": "These runs use the DFT code's usual PAW data, as the ground state did."}, "notes": ["The gradients are for atoms at rest. Vzz is the tensor's principal value of largest size. A coupling is the size of eQVzz/h, for the isotope's tabulated quadrupole moment Q (Stone, IAEA, INDC(NDS)-0833, 2021). A site's number counts its element's sites in the structure's order.", "Spin–orbit coupling is left out, which can move the gradients at and beside Ir and Te. In our tests it moved some heavy elements' by next to nothing, and Bi's in Bi₂Se₃ by over half.", "The gradients are those of the magnetic state, whose order, uneven filling of the orbitals or slight distortion can give a site a gradient or an asymmetry that the structure's symmetry forbids. Where it makes a site's atoms differ, the largest is given. An NQR line leaves out the hyperfine field of that order, which would split it."], "caution": "Some of these results are doubtful; see the notes after them.", "structure": {"cell": {"a": 7.352, "b": 4.13, "c": 7.463, "beta": 108.59}, "sites": [["Y", "2m", 0.2426, 0, 0.782], ["Y", "2n", 0.2191, 0.5, 0.2082], ["Ir", "1a", 0, 0, 0], ["Te", "1f", 0, 0.5, 0.5], ["Te", "1g", 0.5, 0, 0.5], ["Se", "1e", 0.5, 0.5, 0]], "relaxed_in": "r²SCAN+rVV10", "starting_structure": "a calculated one from the Alexandria database"}, "values": {"sites": {"Y1": {"Vzz_1e21_V_per_m2": -3.58, "asymmetry": 0.2}, "Y2": {"Vzz_1e21_V_per_m2": 2.71, "asymmetry": 0.57}, "Ir": {"Vzz_1e21_V_per_m2": -11.8, "asymmetry": 0.02, "Vzz_axis": "at 16° to its shortest bond (to Y)", "isotope": "191Ir", "quadrupole_coupling_size_MHz": 233, "highest_NQR_line_MHz": 117}, "Te1": {"Vzz_1e21_V_per_m2": 5.16, "asymmetry": 0.79}, "Te2": {"Vzz_1e21_V_per_m2": -7.84, "asymmetry": 0.92}, "Se": {"Vzz_1e21_V_per_m2": -2.99, "asymmetry": 0.01}}}, "ground_state": {"method": "r²SCAN+rVV10", "program": "dft", "energy_above_hull_meV_per_atom": 30, "magnetic_order": "antiferromagnetic", "kind_of_order_is_decided_in_this_method": false}, "notes_on_the_results": {"notes": ["At Ir, a coarser mesh of k-points changes the gradient by 9%.", "By Löwdin's projections in the DFT code, Ir's d orbitals hold 8.17 electrons, and dxy + dx²−y² − (dxz + dyz)/2 − dz² is +0.09, with z along the axis of Vzz. These counts move charge from anions to cations, so they compare only between sites with like neighbours, and to about 0.03 electron. A positive imbalance makes Vzz more positive, but uneven p orbitals, which aren't counted, often outweigh it.", "The gradient at Ir is less sure than the known error says.", "At Y1, Y2, Te1, Te2 and Se, a coarser mesh of k-points may change the gradient by up to a quarter, or by 0.04 × 10²¹ V/m² where it is small.", "Where the asymmetry is near 1, Vzz's sign and axis say little.", "The remaining notes are on the crystal's structure and ground state.", "The magnetic order is undecided, since the lowest states are too close to rank with confidence. Only some starts reach its moments, and DFT often gives such a metal moments that the real one lacks, so this one's may not be real."]}, "run_times": {"this_property": ["r²SCAN+rVV10 single point with electric field gradients (16 atoms, 486 k-points, spin-polarised): 3.0 min on 16 vCPUs (Intel Xeon).", "r²SCAN+rVV10 single point with electric field gradients on a coarser k-mesh as a check (16 atoms, 216 k-points, spin-polarised): 43 s on 16 vCPUs (Intel Xeon).", "r²SCAN+rVV10 single point (16 atoms, 216 k-points, spin-polarised): 2.4 min on 16 vCPUs (AMD EPYC).", "Together these used 98 vCPU-minutes."]}}